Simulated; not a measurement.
{"property": "how strain changes a point defect's energies", "host": "fcc Cu", "formula": "Cu", "defect": "Au on a site of Cu", "symbol": "Au_Cu", "method": "Plane-wave PAW DFT, in a supercell of 108 sites with 6×6×6 k-points, Methfessel–Paxton smearing of 0.2 eV and the defect's own symmetry, at 0 K and without vibrations, dispersion or spin–orbit coupling. It started on that site and was rattled and relaxed, and no other site was searched. PBEsol relaxed the atoms to 0.005 eV/Å without strain, and to 0.01 at each strain of the series. r²SCAN and RPBE each moved the atoms again, without strain. Each method has its own lattice and elastic constants, and its cutoff's middle is 390 eV in PBEsol, 450 eV in r²SCAN and 390 eV in RPBE. Each relaxed cell was searched for lower electronic states of that symmetry. A strained one starts from the unstrained structure and magnetic order, so another form may come lower under strain. Dipoles come from the stress less the perfect supercell's, averaged over the defect's own symmetry.", "known_error": "On about 4×4×4 k-points the main method (PBEsol, or RPBE in Fe, Co and Ni) missed 63 measured volumes of solutes and vacancies in elemental metals by just over 25% of their mean size on average, with every clear sign right, which narrowly fails a mark that was set beforehand. It was worst in iron and for both vacancies that were checked, whose contractions came out about twice the measured ones. No compound was checked. The series' departures from straight lines depend on the k-mesh, and are unsure.", "definitions": "Strain and stress are positive in tension. The conventional cell's a lies along x and its b in the plane of x and y, and tensors are listed as xx, yy, zz, yz, xz and xy. The elastic dipole is minus the formation energy's slope in the strain, with the atoms' chemical potentials fixed. The relaxation volume is that energy's slope in the pressure, where 1 Å³ is 6.24 meV/GPa. It's the crystal's change of volume at a fixed number of sites. An atom's listed neighbours are only its nearest, and may leave out bonds that are over about a tenth longer. Under biaxial strain the crystal is a film on the named plane with a free face, and under uniaxial stress a bar along the named direction with free sides, both by linear elasticity.", "notes": [], "host_crystal": {"space_group": "Fm-3m", "a_b_c_Å": {"PBEsol": [3.563, 3.563, 3.563], "r²SCAN": [3.576, 3.576, 3.576], "RPBE": [3.673, 3.673, 3.673]}, "volume_per_atom_Å3": {"PBEsol": 11.31, "r²SCAN": 11.43, "RPBE": 12.39}, "bulk_modulus_GPa": {"PBEsol": 168, "r²SCAN": 163, "RPBE": 124}, "elastic_constants_in_PBEsol_GPa": {"C11": 210, "C12": 148, "C44": 93}}, "structure_in_PBEsol": {"point_group_within_0.04_Å": "m-3m", "in_words": "One Au has 12 Cu at 2.58 Å, and lies on a site of Cu, which in the perfect crystal has 12 neighbours at a mean 2.52 Å.", "nearest_atoms_Å": ["Au 0.00 0.00 0.00", "Cu 1.83 1.83 0.00", "Cu 1.83 0.00 1.83", "Cu 1.83 0.00 -1.83", "Cu -1.83 1.83 0.00", "Cu -1.83 -1.83 0.00", "Cu 0.00 -1.83 -1.83", "Cu -1.83 0.00 1.83", "Cu 0.00 1.83 1.83", "Cu 0.00 -1.83 1.83", "Cu 1.83 -1.83 0.00", "Cu -1.83 0.00 -1.83", "Cu 0.00 1.83 -1.83"]}, "Bader_charges_and_volumes_in_PBEsol": "Au -0.53 e and 16.8 Å³", "elastic_dipole_eV": {"PBEsol": [7.0, 7.0, 7.0, 0.0, 0.0, 0.0], "r²SCAN": [7.1, 7.1, 7.1, 0.0, 0.0, 0.0], "RPBE": [5.4, 5.4, 5.4, 0.0, 0.0, 0.0]}, "relaxation_volume_Å3": {"PBEsol": 6.6, "r²SCAN": 7.0, "RPBE": 7.0}, "slopes_of_the_formation_energy": {"meV_per_%_of_biaxial_strain": {"(1 1 1)": {"PBEsol": -89, "r²SCAN": -92, "RPBE": -71}}, "meV_per_%_of_strain_under_uniaxial_stress": {"[1 0 0]": {"PBEsol": -12, "r²SCAN": -12, "RPBE": -10}}}, "agreement_of_the_methods": "Each of the defect's volumes and slopes has 3 methods. Of the 3 that aren't close to zero, they agree on every sign, and their range is a median 16% of the largest size.", "series_in_PBEsol": {"hydrostatic_pressure": {"volume_change_%": [-1.5, 0.0, 1.5], "pressure_GPa": [2.62, 0.0, -2.42], "defect": {"change_in_formation_energy_meV": [108, 0, -101], "mean_distance_from_Au_to_its_12_nearest_Cu_Å": [2.571, 2.584, 2.597]}}, "biaxial_strain_on_(1 1 1)": {"strain_%": [-2.0, -1.0, 0.0, 1.0, 2.0], "stress_GPa": [-7.39, -3.45, 0.0, 3.0, 5.59], "volume_change_per_unit_strain": 1.28, "defect": {"change_in_formation_energy_meV": [198, 94, 0, -85, -161], "mean_distance_from_Au_to_its_12_nearest_Cu_Å": [2.563, 2.573, 2.584, 2.595, 2.606]}}, "uniaxial_stress_along_[1 0 0]": {"strain_%": [-1.0, 0.0, 1.0], "stress_GPa": [-0.84, 0.0, 0.92], "volume_change_per_unit_strain": 0.17, "defect": {"change_in_formation_energy_meV": [13, 0, -12], "mean_distance_from_Au_to_its_12_nearest_Cu_Å": [2.582, 2.584, 2.585]}}}, "run_times": ["PBEsol relaxation, in the DFT code (108 atoms): 43 s on 16 vCPUs (AMD EPYC).", "PBEsol relaxation and search for lower states of the perfect supercell, in the DFT code (108 atoms): 97 s on 16 vCPUs (AMD EPYC).", "PBEsol relaxation and search for lower states, in the DFT code (108 atoms): 163 s on 16 vCPUs (AMD EPYC).", "PBEsol relaxations and searches for lower states under strain of the perfect supercell, in the DFT code, 3 runs (108 atoms): 188 to 778 s each on 16 vCPUs (AMD EPYC).", "PBEsol relaxations and searches for lower states under strain, in the DFT code, 3 runs (108 atoms): 483 to 1,490 s each on 16 vCPUs (AMD EPYC).", "r²SCAN relaxation and search for lower states of the perfect supercell, in the DFT code (108 atoms): 186 s on 16 vCPUs (AMD EPYC).", "r²SCAN relaxation and search for lower states, in the DFT code (108 atoms): 261 s on 16 vCPUs (AMD EPYC).", "RPBE relaxation and search for lower states of the perfect supercell, in the DFT code (108 atoms): 114 s on 16 vCPUs (AMD EPYC).", "RPBE relaxation and search for lower states, in the DFT code (108 atoms): 296 s on 16 vCPUs (AMD EPYC)."]}